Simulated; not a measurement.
{"formula": "Sn2Ge4Te7", "space_group": "R-3m", "property": "Bader charges", "method": {"name": "r²SCAN+rVV10, with Bader's analysis of the density", "program": "our DFT code", "known_error": "In our tests on over 100 crystals, our DFT code's and VASP's mean charges of an element differed by 0.01 e in the median, and by about 0.3 e at most, in perchlorates, where our DFT code's match a calculation with all the electrons."}, "notes": ["Sites are numbered by element in the order of the structure's list, and are given only where an element's atoms differ by 0.05 e or more.", "A Bader charge is not an oxidation state: in a salt it's usually smaller, and in an alloy it also counts how the atoms share the space.", "Our own script averages the atoms' charges, and gives any maximum of the density on a bond between two like atoms of a non-metal or metalloid to those atoms.", "Electrons between the atoms, as in an electride, count as an atom's unless the density has a maximum there.", "The values leave out spin–orbit coupling."], "values": {"mean_charges_e": {"Sn": 0.7, "Ge": 0.39, "Te": -0.42}, "charges_of_unlike_sites_e": {"Te1": -0.58, "Te2": -0.31, "Te3": -0.37, "Te4": -0.5}, "mean_basin_volumes_Å3": {"Sn": 23.3, "Ge": 21.0, "Te": 34.8}}, "structure": {"cell": {"a": 4.166, "c": 74.665}, "sites": [["Sn", "6c", 0, 0, 0.3068], ["Ge", "6c", 0, 0, 0.0781], ["Ge", "6c", 0, 0, 0.4608], ["Te", "3a", 0, 0, 0], ["Te", "6c", 0, 0, 0.1466], ["Te", "6c", 0, 0, 0.2354], ["Te", "6c", 0, 0, 0.3836]], "relaxed_in": "r²SCAN+rVV10", "starting_structure": "a calculated one, made by putting other elements into a structure from the Materials Project or the Crystallography Open Database and relaxing it with the learned potential PET-OMat"}, "ground_state": {"method": "r²SCAN+rVV10", "program": "our DFT code", "energy_above_hull_meV_per_atom": 27, "magnetic_order": "none"}, "run_times": {"this_property": ["Our DFT code, r²SCAN+rVV10 single point with Bader charges (13 atoms, 361 k-points): 22 s on 16 vCPUs (AMD EPYC)."]}}